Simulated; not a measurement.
{"material": "amorphous Ga₂Zn₂O₅ on monolayer MoS₂", "family": "amorphous insulators on monolayer channels", "design": {"channel": "MoS2", "host": "Ga", "guest": "Zn", "share": 0.5, "nitrogen": 0}, "what": "one periodic stack of amorphous Ga₂Zn₂O₅ and monolayer MoS₂, with two interfaces", "formula": "Ga32Mo12Zn32H8O84S24", "method": "A stack is periodic, with one perfect trigonal prismatic sheet of 12 formula units between the two faces of a film of the insulator. The film was melted and quenched alone by the learned potential PET-MAD, with every mass set to 25 u, and four hydrogens on each face, which extra anions balance (two H₂O in an oxide). Restraints kept it within 21 Å, the anions apart, and each hydrogen on an anion near its face. That potential, with D3's dispersion, laid the sheet on the film and set the stack's height. Then r²SCAN+rVV10 relaxed its atoms for up to about eight steps at Γ, and r²SCAN at one other k-point lined up the sheet and the film's middle by the potentials at their atoms. The insulator's edges are medians over 6 cells of the glass alone, which PET-MAD quenched and r²SCAN relaxed. They are from PBE0 with 1/ε∞ of exact exchange, in one snapshot of PET-MAD's zero-point and 300 K vibrations. The sheet is cut from the 2H crystal, as r²SCAN+rVV10 relaxes that. Its edges are the free sheet's in HSE06, each moved as spin–orbit coupling moves r²SCAN's. The code is our DFT code, but for the crystal, the spin–orbit shifts and the glass's ε∞, which are VASP's.", "check_against_measurements": {"summary": "This method failed its check, against 20 barriers for holes by photoemission on MoS₂ and WS₂ of one or more layers. A change of insulator was 1.31 eV off (root mean square), where 0.5 was allowed and predicting no change gives 1.28. The values were 1.0 eV off, and the worst, one each of TiO₂ and ZnO, 2.5 eV. Three changes of channel on silica were 0.95 eV off, against 0.57. Six conduction edges by internal photoemission were from 0.4 eV too low to 1.4 eV too high. These figures are from before hydrogen was tethered to the anions in the melt. The channel's gap, which the barrier for electrons subtracts, is unchecked, as are the density, the permittivity and the bonds.", "properties": {}}, "caveats": ["The barriers rest on the dipoles of the film's faces, which the potential and the assumed amount of hydrogen set, and the standard errors leave that out. The potential feels no long-range field, and nothing keeps a film unpolarised. So a stack's barriers are for the film's middle, between faces whose own can differ by 2 eV. An insulator that is grown on a sheet may meet it quite differently, and its screening of the sheet's gap isn't included.", "A stack has a gap if r²SCAN gives it over 0.3 eV at its one k-point. The others are averaged in, and the mean is unsound if they are the majority.", "By our own rule, a cell is partly crystallised if its cations' strongest Bragg peak is over half a perfect crystal's. Glassy ones have 0.15 to 0.4 of it, and some lie between.", "The hybrid's gaps of these glasses can miss those of real films by about 2 eV either way. Silica's is 9.9 eV against a measured 8.9 (Afanas'ev and Stesmans, 2000).", "The quick quench leaves defects in some films, such as molecules of water, or silicon with under four anions."], "against_photoemission": "This very pair wasn't compared. In the check's ZnO on multilayer MoS₂, the barrier for holes is 2.50 eV below one group's measured value. This design may miss by another amount.", "this_stack": {"electron_barrier_ev": -0.061, "hole_barrier_ev": 1.831, "r2scan_gap_at_one_k_point_ev": 2.05}, "mean_of_all_stacks": {"electron_barrier_ev": 0.514, "hole_barrier_ev": 1.256, "percent_with_a_gap": 100.0}, "partly_crystallised": false, "strongest_bragg_peak_of_the_cations": 0.297, "closest_pair_across_without_hydrogen": {"atoms": "S–Zn", "angstrom": 2.8}, "hydrogens_on_no_anion": 0, "oxygens_with_two_or_more_hydrogens": 1, "quench_ps": 15.3, "structure_from_learned_potential": {"lattice_angstrom": [[11.0, 0.0, 0.0], [-5.5, 9.526, 0.0], [0.0, 0.0, 26.706]], "sites_fractional": [["Mo", 0.1982, 0.684, 0.0682], ["S", 0.8642, 0.351, 0.0081], ["S", 0.8623, 0.3486, 0.1248], ["Mo", 0.364, 0.0181, 0.0674], ["S", 0.0328, 0.6853, 0.0106], ["S", 0.0277, 0.6816, 0.1249], ["Mo", 0.1965, 0.1845, 0.0673], ["S", 0.863, 0.8497, 0.0094], ["S", 0.863, 0.8513, 0.126], ["Mo", 0.3626, 0.517, 0.0681], ["S", 0.029, 0.1831, 0.009], ["S", 0.0287, 0.1838, 0.1254], ["Mo", 0.5302, 0.8513, 0.0678], ["S", 0.197, 0.5174, 0.0097], ["S", 0.1948, 0.5155, 0.1261], ["Mo", 0.5298, 0.3514, 0.0673], ["S", 0.1963, 0.017, 0.0091], ["S", 0.1973, 0.0191, 0.1256], ["Mo", 0.696, 0.6834, 0.0678], ["S", 0.3639, 0.3525, 0.0097], ["S", 0.363, 0.3504, 0.1259], ["Mo", 0.8622, 0.0168, 0.0673], ["S", 0.5289, 0.6837, 0.0098], ["S", 0.5295, 0.6843, 0.1262], ["Mo", 0.6975, 0.1837, 0.0662], ["S", 0.3642, 0.8513, 0.0098], ["S", 0.3643, 0.852, 0.1262], ["Mo", 0.8617, 0.5151, 0.067], ["S", 0.5294, 0.1845, 0.0086], ["S", 0.5334, 0.1865, 0.1241], ["Mo", 0.03, 0.8515, 0.0679], ["S", 0.6952, 0.5171, 0.0092], ["S", 0.6965, 0.5168, 0.1259], ["Mo", 0.029, 0.3497, 0.0671], ["S", 0.6959, 0.0157, 0.0087], ["S", 0.6969, 0.0185, 0.1254], ["O", 0.9165, 0.6963, 0.5509], ["O", 0.2108, 0.0494, 0.4066], ["O", 0.4333, 0.7991, 0.8266], ["O", 0.1059, 0.7096, 0.8196], ["O", 0.4599, 0.8626, 0.5123], ["Ga", 0.5378, 0.4788, 0.4495], ["O", 0.0574, 0.8988, 0.8825], ["Ga", 0.9892, 0.788, 0.8282], ["O", 0.6229, 0.4248, 0.7154], ["O", 0.8857, 0.4222, 0.8587], ["Zn", 0.3216, 0.8165, 0.3131], ["Zn", 0.5604, 0.9401, 0.3933], ["Ga", 0.839, 0.6425, 0.6154], ["O", 0.7788, 0.8815, 0.2783], ["O", 0.014, 0.2462, 0.4688], ["O", 0.6383, 0.8528, 0.613], ["Ga", 0.6162, 0.2292, 0.4111], ["O", 0.6298, 0.1186, 0.3641], ["Ga", 0.7024, 0.7174, 0.7909], ["O", 0.1138, 0.1424, 0.6542], ["O", 0.4064, 0.8755, 0.6402], ["Zn", 0.2708, 0.977, 0.527], ["Zn", 0.2149, 0.7164, 0.4274], ["O", 0.5187, 0.331, 0.3978], ["O", 0.3789, 0.1366, 0.6743], ["O", 0.2406, 0.588, 0.4708], ["O", 0.0567, 0.3505, 0.2809], ["O", 0.9286, 0.9007, 0.4618], ["Zn", 0.5229, 0.2011, 0.7259], ["Ga", 0.7363, 0.7781, 0.4324], ["O", 0.4149, 0.0624, 0.2281], ["Ga", 0.2016, 0.0676, 0.8641], ["Zn", 0.0693, 0.8696, 0.4326], ["O", 0.7622, 0.1449, 0.5341], ["O", 0.5101, 0.5833, 0.7953], ["O", 0.8914, 0.6099, 0.9179], ["Ga", 0.524, 0.1883, 0.8397], ["O", 0.9282, 0.8156, 0.6465], ["O", 0.3633, 0.0035, 0.3239], ["Ga", 0.7751, 0.1167, 0.7091], ["Ga", 0.0644, 0.6568, 0.5329], ["O", 0.8114, 0.7964, 0.369], ["Zn", 0.665, 0.9541, 0.2627], ["O", 0.9039, 0.1594, 0.76], ["Zn", 0.4303, 0.2764, 0.554], ["O", 0.652, 0.5843, 0.6148], ["Zn", 0.6124, 0.948, 0.8026], ["O", 0.7607, 0.8977, 0.8139], ["O", 0.855, 0.1373, 0.6461], ["O", 0.8763, 0.5149, 0.6449], ["O", 0.5953, 0.3352, 0.2944], ["Ga", 0.084, 0.6056, 0.7617], ["Zn", 0.1381, 0.2777, 0.3284], ["O", 0.3341, 0.37, 0.717], ["Zn", 0.4768, 0.4021, 0.7722], ["O", 0.6964, 0.1323, 0.2513], ["O", 0.4568, 0.642, 0.6772], ["Ga", 0.8818, 0.8346, 0.5251], ["Ga", 0.3432, 0.1896, 0.4458], ["Ga", 0.4308, 0.6935, 0.4871], ["Zn", 0.2621, 0.4567, 0.5836], ["Zn", 0.8815, 0.2743, 0.25], ["O", 0.9163, 0.4404, 0.7531], ["O", 0.2531, 0.1412, 0.5102], ["O", 0.0449, 0.7037, 0.3976], ["Ga", 0.2382, 0.058, 0.3376], ["Ga", 0.7832, 0.4568, 0.2873], ["Zn", 0.1902, 0.4075, 0.4395], ["Zn", 0.3715, 0.7811, 0.5756], ["Zn", 0.8537, 0.2788, 0.8086], ["O", 0.3804, 0.7756, 0.3824], ["O", 0.8873, 0.4534, 0.2336], ["O", 0.958, 0.9997, 0.5638], ["Zn", 0.8868, 0.0932, 0.4236], ["O", 0.4699, 0.8066, 0.275], ["Zn", 0.0884, 0.6155, 0.6487], ["Ga", 0.5982, 0.6894, 0.5786], ["Zn", 0.9531, 0.7844, 0.7161], ["O", 0.7774, 0.3519, 0.4436], ["O", 0.1349, 0.6615, 0.3005], ["Ga", 0.9429, 0.031, 0.7918], ["Zn", 0.6025, 0.5795, 0.6864], ["O", 0.2227, 0.7046, 0.9126], ["O", 0.338, 0.3603, 0.447], ["Zn", 0.7529, 0.4546, 0.4999], ["Ga", 0.3641, 0.6134, 0.8147], ["O", 0.9597, 0.2261, 0.8699], ["Zn", 0.5679, 0.0711, 0.5133], ["O", 0.7517, 0.7179, 0.7263], ["Ga", 0.2893, 0.5066, 0.7044], ["O", 0.0878, 0.7118, 0.7084], ["O", 0.2484, 0.486, 0.8605], ["O", 0.4391, 0.2188, 0.7849], ["O", 0.9761, 0.1215, 0.3599], ["O", 0.8358, 0.6419, 0.2884], ["Ga", 0.3721, 0.0183, 0.6261], ["Zn", 0.8581, 0.5304, 0.4047], ["Ga", 0.9113, 0.9532, 0.3287], ["O", 0.8004, 0.6451, 0.8271], ["Ga", 0.7883, 0.4212, 0.7042], ["Zn", 0.0465, 0.5754, 0.8858], ["O", 0.5226, 0.6467, 0.438], ["O", 0.6227, 0.9434, 0.7239], ["Zn", 0.0336, 0.6414, 0.2315], ["O", 0.5849, 0.3521, 0.8749], ["Ga", 0.1497, 0.2984, 0.8616], ["Zn", 0.401, 0.6114, 0.3687], ["O", 0.7373, 0.5962, 0.4406], ["Zn", 0.0935, 0.1643, 0.5189], ["O", 0.0034, 0.9026, 0.7745], ["O", 0.1553, 0.8314, 0.2196], ["O", 0.3509, 0.345, 0.6033], ["O", 0.9309, 0.4709, 0.5228], ["O", 0.1915, 0.4629, 0.3684], ["Zn", 0.775, 0.0258, 0.5836], ["Ga", 0.0629, 0.482, 0.3258], ["O", 0.6498, 0.1364, 0.8167], ["O", 0.3542, 0.0388, 0.8647], ["Ga", 0.0377, 0.256, 0.6353], ["O", 0.121, 0.1486, 0.8207], ["Zn", 0.6969, 0.6917, 0.3089], ["O", 0.7054, 0.9353, 0.4307], ["O", 0.4564, 0.1074, 0.5657], ["O", 0.1716, 0.6533, 0.5841], ["O", 0.152, 0.4438, 0.6546], ["O", 0.1937, 0.9434, 0.5975], ["Zn", 0.3025, 0.8441, 0.858], ["Ga", 0.0562, 0.978, 0.618], ["Ga", 0.478, 0.3717, 0.3324], ["Ga", 0.7632, 0.4894, 0.8693], ["O", 0.0653, 0.9344, 0.3118], ["O", 0.2923, 0.2426, 0.3212], ["O", 0.1614, 0.8062, 0.489], ["O", 0.694, 0.7607, 0.5205], ["O", 0.0673, 0.3022, 0.5655], ["Zn", 0.548, 0.1324, 0.2937], ["Zn", 0.0099, 0.739, 0.327], ["Ga", 0.3099, 0.2552, 0.6638], ["O", 0.4159, 0.6194, 0.5549], ["O", 0.2503, 0.232, 0.9031], ["Ga", 0.5345, 0.8339, 0.6707], ["O", 0.8823, 0.4424, 0.343], ["O", 0.5675, 0.4151, 0.5112], ["O", 0.5109, 0.5521, 0.3307], ["O", 0.2371, 0.5714, 0.759], ["O", 0.4768, 0.1245, 0.4595], ["Ga", 0.9273, 0.3029, 0.5179], ["O", 0.6946, 0.2259, 0.6996], ["H", 0.105, 0.8804, 0.2266], ["H", 0.4332, 0.7367, 0.249], ["H", 0.324, 0.9735, 0.2264], ["H", 0.4651, 0.0694, 0.1977], ["H", 0.9127, 0.7065, 0.9199], ["H", 0.2764, 0.6573, 0.9152], ["H", 0.932, 0.276, 0.8928], ["H", 0.3505, 0.2945, 0.9075]]}, "structure_after_r2scan": {"lattice_angstrom": [[11.0, 0.0, 0.0], [-5.5, 9.526, 0.0], [0.0, 0.0, 26.706]], "sites_fractional": [["Mo", 0.2227, 0.671, 0.0693], ["S", 0.889, 0.3382, 0.0096], ["S", 0.8886, 0.3355, 0.127], ["Mo", 0.3881, 0.0044, 0.0685], ["S", 0.0561, 0.6704, 0.0114], ["S", 0.0541, 0.6692, 0.1271], ["Mo", 0.222, 0.1712, 0.0682], ["S", 0.8883, 0.8367, 0.0104], ["S", 0.8894, 0.8381, 0.1277], ["Mo", 0.3888, 0.5045, 0.0692], ["S", 0.0546, 0.1704, 0.0099], ["S", 0.0555, 0.1711, 0.127], ["Mo", 0.5556, 0.8382, 0.0693], ["S", 0.2229, 0.5052, 0.0104], ["S", 0.2214, 0.5033, 0.1276], ["Mo", 0.5554, 0.3383, 0.0691], ["S", 0.2215, 0.0039, 0.0097], ["S", 0.2214, 0.0055, 0.1265], ["Mo", 0.7222, 0.6708, 0.0693], ["S", 0.3901, 0.3392, 0.0106], ["S", 0.3879, 0.3368, 0.1275], ["Mo", 0.8886, 0.0038, 0.0687], ["S", 0.5556, 0.6714, 0.0108], ["S", 0.5554, 0.6712, 0.1279], ["Mo", 0.7228, 0.1704, 0.0682], ["S", 0.3891, 0.8377, 0.0108], ["S", 0.3887, 0.8387, 0.1278], ["Mo", 0.8876, 0.503, 0.069], ["S", 0.5552, 0.1715, 0.01], ["S", 0.5575, 0.1716, 0.1261], ["Mo", 0.0554, 0.8378, 0.0689], ["S", 0.7208, 0.5037, 0.0109], ["S", 0.7219, 0.5041, 0.1279], ["Mo", 0.0554, 0.3375, 0.0684], ["S", 0.7217, 0.003, 0.0101], ["S", 0.7228, 0.0049, 0.1275], ["O", 0.9105, 0.6981, 0.5501], ["O", 0.2035, 0.051, 0.4062], ["O", 0.4307, 0.8029, 0.8263], ["O", 0.1038, 0.7139, 0.8193], ["O", 0.4533, 0.8643, 0.5117], ["Ga", 0.5308, 0.4805, 0.449], ["O", 0.0555, 0.9027, 0.8819], ["Ga", 0.9878, 0.7934, 0.8271], ["O", 0.619, 0.4289, 0.7161], ["O", 0.8844, 0.4269, 0.8592], ["Zn", 0.3122, 0.8179, 0.3125], ["Zn", 0.5521, 0.9424, 0.3924], ["Ga", 0.8331, 0.6439, 0.6147], ["O", 0.7703, 0.8846, 0.2781], ["O", 0.0072, 0.2472, 0.4681], ["O", 0.632, 0.8538, 0.6123], ["Ga", 0.6094, 0.2313, 0.4101], ["O", 0.6246, 0.1217, 0.363], ["Ga", 0.6987, 0.72, 0.7909], ["O", 0.107, 0.1447, 0.6538], ["O", 0.4007, 0.8781, 0.64], ["Zn", 0.2644, 0.9788, 0.5268], ["Zn", 0.2076, 0.7185, 0.4268], ["O", 0.5116, 0.3326, 0.3969], ["O", 0.3751, 0.1407, 0.6739], ["O", 0.2334, 0.5893, 0.4701], ["O", 0.0468, 0.3517, 0.2797], ["O", 0.9208, 0.9024, 0.4612], ["Zn", 0.5181, 0.205, 0.7258], ["Ga", 0.7294, 0.7792, 0.4315], ["O", 0.4036, 0.075, 0.2281], ["Ga", 0.1999, 0.0722, 0.8645], ["Zn", 0.0628, 0.8718, 0.4327], ["O", 0.756, 0.1459, 0.5332], ["O", 0.5064, 0.5863, 0.7951], ["O", 0.8921, 0.6169, 0.918], ["Ga", 0.5214, 0.193, 0.8394], ["O", 0.9221, 0.8172, 0.6457], ["O", 0.3562, 0.0056, 0.3241], ["Ga", 0.7704, 0.1198, 0.7089], ["Ga", 0.0584, 0.6583, 0.5322], ["O", 0.8051, 0.7966, 0.3681], ["Zn", 0.6588, 0.9602, 0.2626], ["O", 0.8992, 0.1619, 0.7599], ["Zn", 0.4234, 0.2778, 0.5536], ["O", 0.6459, 0.5858, 0.6145], ["Zn", 0.6098, 0.9521, 0.8021], ["O", 0.7576, 0.9008, 0.8135], ["O", 0.8483, 0.1394, 0.6455], ["O", 0.8705, 0.517, 0.6447], ["O", 0.587, 0.3377, 0.294], ["Ga", 0.0808, 0.6093, 0.7615], ["Zn", 0.1299, 0.2798, 0.327], ["O", 0.3291, 0.3729, 0.7167], ["Zn", 0.4725, 0.4054, 0.772], ["O", 0.6866, 0.1364, 0.2494], ["O", 0.4515, 0.645, 0.6768], ["Ga", 0.8753, 0.8365, 0.5246], ["Ga", 0.3364, 0.1913, 0.4452], ["Ga", 0.4234, 0.6953, 0.4864], ["Zn", 0.2557, 0.4583, 0.5829], ["Zn", 0.8723, 0.2795, 0.2478], ["O", 0.9123, 0.4443, 0.7534], ["O", 0.2462, 0.1423, 0.5096], ["O", 0.0368, 0.7052, 0.3977], ["Ga", 0.231, 0.0603, 0.3374], ["Ga", 0.7744, 0.4589, 0.2867], ["Zn", 0.1823, 0.4085, 0.4385], ["Zn", 0.366, 0.7834, 0.5753], ["Zn", 0.8507, 0.2837, 0.8085], ["O", 0.3727, 0.7772, 0.3821], ["O", 0.878, 0.4579, 0.2324], ["O", 0.9518, 0.0021, 0.5631], ["Zn", 0.8805, 0.0944, 0.4229], ["O", 0.4638, 0.811, 0.2755], ["Zn", 0.0827, 0.617, 0.6483], ["Ga", 0.5913, 0.6899, 0.578], ["Zn", 0.9473, 0.7856, 0.7153], ["O", 0.7696, 0.3535, 0.4432], ["O", 0.1257, 0.664, 0.2994], ["Ga", 0.9395, 0.0342, 0.7914], ["Zn", 0.5975, 0.5829, 0.6862], ["O", 0.2237, 0.7078, 0.9123], ["O", 0.3307, 0.3618, 0.4463], ["Zn", 0.7465, 0.4576, 0.4994], ["Ga", 0.3606, 0.6173, 0.8141], ["O", 0.9562, 0.2313, 0.8713], ["Zn", 0.5617, 0.0733, 0.5123], ["O", 0.7469, 0.7217, 0.7261], ["Ga", 0.284, 0.5091, 0.7037], ["O", 0.0833, 0.7143, 0.7079], ["O", 0.2444, 0.4891, 0.8595], ["O", 0.4335, 0.2214, 0.7851], ["O", 0.9699, 0.1228, 0.3592], ["O", 0.8291, 0.6448, 0.2873], ["Ga", 0.3662, 0.0208, 0.6257], ["Zn", 0.8506, 0.5311, 0.4041], ["Ga", 0.9037, 0.9545, 0.3281], ["O", 0.7992, 0.6497, 0.8266], ["Ga", 0.784, 0.4247, 0.7045], ["Zn", 0.0453, 0.583, 0.886], ["O", 0.5157, 0.6483, 0.4374], ["O", 0.6183, 0.9463, 0.7234], ["Zn", 0.0184, 0.6496, 0.2311], ["O", 0.5845, 0.3578, 0.8741], ["Ga", 0.1452, 0.3019, 0.8622], ["Zn", 0.3931, 0.6133, 0.3684], ["O", 0.7301, 0.5971, 0.4399], ["Zn", 0.0868, 0.1658, 0.518], ["O", 0.0011, 0.9074, 0.7732], ["O", 0.1355, 0.8411, 0.2211], ["O", 0.3432, 0.346, 0.6029], ["O", 0.9249, 0.4727, 0.5218], ["O", 0.1834, 0.4643, 0.3673], ["Zn", 0.7687, 0.0271, 0.583], ["Ga", 0.0555, 0.4847, 0.3244], ["O", 0.6467, 0.141, 0.816], ["O", 0.3524, 0.0435, 0.8649], ["Ga", 0.0311, 0.2582, 0.6345], ["O", 0.1155, 0.151, 0.8217], ["Zn", 0.6885, 0.6936, 0.3079], ["O", 0.6985, 0.9363, 0.4287], ["O", 0.4502, 0.1085, 0.5652], ["O", 0.1656, 0.6556, 0.5836], ["O", 0.1463, 0.4459, 0.6539], ["O", 0.1879, 0.947, 0.5974], ["Zn", 0.3007, 0.849, 0.8578], ["Ga", 0.0496, 0.9806, 0.6175], ["Ga", 0.4699, 0.3744, 0.3319], ["Ga", 0.763, 0.4957, 0.8694], ["O", 0.0585, 0.9363, 0.3111], ["O", 0.2845, 0.2447, 0.3209], ["O", 0.1554, 0.8083, 0.4887], ["O", 0.6878, 0.7621, 0.52], ["O", 0.0609, 0.3043, 0.5649], ["Zn", 0.5393, 0.1347, 0.2933], ["Zn", 0.0008, 0.7401, 0.3277], ["Ga", 0.3032, 0.2568, 0.6637], ["O", 0.4092, 0.621, 0.5541], ["O", 0.2458, 0.2356, 0.9037], ["Ga", 0.5295, 0.8368, 0.6702], ["O", 0.8744, 0.4448, 0.3422], ["O", 0.5603, 0.4169, 0.5108], ["O", 0.5023, 0.5546, 0.3297], ["O", 0.2335, 0.575, 0.7584], ["O", 0.4703, 0.1263, 0.4585], ["Ga", 0.9209, 0.3047, 0.5172], ["O", 0.6904, 0.2295, 0.7], ["H", 0.0969, 0.8895, 0.24], ["H", 0.4302, 0.7353, 0.2517], ["H", 0.3138, 0.9857, 0.2254], ["H", 0.4577, 0.0857, 0.1983], ["H", 0.9136, 0.7137, 0.9203], ["H", 0.2756, 0.6582, 0.9132], ["H", 0.9295, 0.2865, 0.892], ["H", 0.3446, 0.299, 0.9104]]}, "definitions": "The barrier for holes is the channel's valence edge less the insulator's, and that for electrons is the insulator's conduction edge less the channel's. By our own rule, the glass's valence edge passes over one filled level for every 20 anions, which in oxides usually puts it 0.2 to 0.7 eV under the highest, and with nitrogen can put it further. Its conduction edge passes over up to as many empty levels that are spread over fewer than ten atoms.", "run_times": ["r²SCAN and HSE06 on the channel in our DFT code, 2 runs (3 to 12 atoms): 8 to 30 s each on 16 vCPUs (AMD EPYC, Intel Xeon).", "melt, quench and vibrations of the glass with PET-MAD, 6 runs (135 atoms): 3,164 to 4,138 s each on 4 vCPUs (AMD EPYC).", "r²SCAN relaxation of the glass in our DFT code, 6 runs (135 atoms): 243 to 547 s each on 16 vCPUs (AMD EPYC, Intel Xeon).", "levels of the glass in our DFT code, once with HSE06 and twice with dielectric-dependent PBE0, 6 runs (135 atoms): 527 to 1,126 s each on 16 vCPUs (AMD EPYC, Intel Xeon).", "melt and quench of the film with PET-MAD, 16 runs (156 atoms): 2,494 to 3,147 s each on 4 vCPUs (AMD EPYC, Intel Xeon).", "relaxation of the sheet on the film with PET-MAD and D3, 16 runs (192 atoms): 494 to 1,355 s each on 4 vCPUs (AMD EPYC, Intel Xeon).", "r²SCAN+rVV10 relaxation of the stack in our DFT code, 16 runs (192 atoms): 72 to 145 s each on 16 vCPUs (AMD EPYC, Intel Xeon)."]}